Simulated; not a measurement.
{"property": "capture of carriers at a defect's level", "host": "Hf₀.₅Zr₀.₅O₂ in hafnia's polar orthorhombic form, with Hf and Zr in alternate (001) planes", "formula": "HfZrO4", "space_group": "Pc", "defect": "an interstitial N", "symbol": "N_i", "level": "(-1/-2)", "series": ["Capture at the levels of N_i in Hf₀.₅Zr₀.₅O₂ in hafnia's polar orthorhombic form, with Hf and Zr in alternate (001) planes", "Capture at the (-1/-2) level of N_i in Hf₀.₅Zr₀.₅O₂ in hafnia's polar orthorhombic form, with Hf and Zr in alternate (001) planes, alone and with a neighbouring defect", "Capture at the (-1/-2) level of interstitials in Hf₀.₅Zr₀.₅O₂ in hafnia's polar orthorhombic form, with Hf and Zr in alternate (001) planes", "Capture at the (-1/-2) level of interstitial N, in several hosts"], "method": "Every value is calculated by DFT, and not measured, in our plane-wave PAW DFT code. Each is under its method's name: the screened hybrid HSE06; DD-r²SCAN, which is r²SCAN with a share of 1/ε∞ = 0.205 of unscreened exact exchange; the middle-range hybrid HISS; or plain r²SCAN, whose gap is too narrow. The cell has 144 sites, on r²SCAN's lattice, with one mean-value k-point and smooth cutoffs centred on 510 eV (HSE06 and HISS) and 540 eV (DD-r²SCAN and r²SCAN). Each charge's start came from a search of many sites, shapes and spins in r²SCAN and HSE06. HSE06 relaxed those starts. To find two states that a downhill path joins, one charge's structure is then given the other charge and relaxed. Each method relaxed both states at those spins, and followed each along the line through the minima, with closed shells kept unpolarised. Lower electronic states were searched for at both minima's structures, and not at the other points. The points take a looser SCF tolerance than the default, which moved a test's energy by under 0.2 meV. Where the carrier leaves its orbital on the defect, the difference of the two curves is extended as a straight line. Levels have Kumagai and Oba's correction (Phys. Rev. B 89, 195205), and count from that method's own band edges. The ions beyond the cell are added, as a second vibration that a point charge displaces, to the relaxation energies, Huang–Rhys factors, light, barriers and cross-sections. Cross-sections follow Alkauskas, Yan and Van de Walle (Phys. Rev. B 90, 075202), on each method's anharmonic curves. All take HSE06's electron–phonon coupling with the bands within 26 meV of the edge, uncorrected for the cell's charge, and a point charge's Sommerfeld factor at HSE06's harmonic mean mass. That analysis is by our own code. There is no spin–orbit coupling, dispersion term, vibrational entropy or narrowing of the gap by vibrations.", "lab_check": {"result": "This kind missed most of the marks that were set before it was compared with measurements. Only its levels passed. The figures are HSE06's, mostly for Si, Ge and GaN, and no gate oxide or silicon nitride was checked.", "levels": "Passed in HSE06 and DD-r²SCAN, and missed in the other two. 55 of 57 were found, and missed by 0.13 eV on average (10% of the gap), and by up to 0.67. DD-r²SCAN's missed by 0.13, HISS's by 0.18 and r²SCAN's by 0.28. Differences within a host missed by 0.14 eV, which is 90% of their mean size, though those over 0.2 eV had the right sign in 93% of pairs. The only three in oxides (Ga₂O₃ and ZnO) were all about 0.4 eV too shallow (34 to 71% of their depth). HSE06's gaps of GaN and AlN are 8% too narrow, and the other hybrids' 5 to 16% too wide. Oxides' gaps may be further off.", "relaxation_energies": "Missed. 20 were too large by 0.17 eV on average (53% of the measured mean), as an offset and not a factor, and the other hybrids' were larger still. In GaN about 0.07 eV of that comes from how the measured ones are defined. Changes within a host were good to 28%, and those over 0.1 eV had the right sign in 96% of pairs. Ten phonon energies were 37% too low, largely as they leave out the ions beyond the cell.", "light": "Missed. All 16 energies were too low, by 0.45 eV on average (17%; DD-r²SCAN's missed by 12% and HISS's by 11%) and by up to 1.3 in ZnO, though changes over 0.2 eV within a host all had the right sign. Ten widths in GaN were within 11% on average, but their order was unreliable.", "cross_sections": "Missed badly. 30 of 44 got a value. The 16 that release under three times their relaxation energy were off by a median factor of 10, and by up to 10⁵. The other 14 were off by a median factor of about 6,000, and by up to 10¹⁰ or more, nearly all too low, as were all 7 at attractive centres.", "barriers": "Missed. The cross-sections' own had a value for only 11, which missed by 0.02 eV on average, or as much as their size. Of the 16 classical barriers on the curves, 8 were under 0.1 eV, and the rest were 0.12 to 2.3 eV. So a high barrier or a small cross-section here doesn't show that the real capture is slow."}, "known_error": "A random sample, of 69 levels of 25 defects, was repeated in HSE06 in a cell about twice as large, at one k-point. In gaps over 2 eV the levels moved by 0.3% of the gap on average, the relaxation energies by 1.5% of their mean and the barriers by 5% of theirs. In narrower gaps those were 1.3%, 7% and 27%, the last mostly in a few cases. Cross-sections typically moved under twofold, but at worst by over 10⁵ (in Ge). By the later, fuller set of those repeats, about one in nine distances between the minima, and one in seven Huang–Rhys factors, moved by 10% or more. Searching 26 crossings in all coordinates changed their barriers by about 20% of their mean, and lowered 5 by over 0.1 eV. In a small cell, VASP's HSE06 repeated 172 sums of the two relaxation energies to 0.3% of their mean in the wider gaps, and to 0.5% in the narrower. In one more it ended in another electronic state, and was 55% higher. A barrier that rests on an extended curve is rough. Searching 47 defects again, with three times the random moves, found a state that was over 0.1 eV lower at 5 of their 154 stable charges (3%), all in oxides.", "definitions": "Q is the mass-weighted distance along the straight line from the higher charge's minimum (x = 0) to the lower's (x = 1). A charge's relaxation energy is its energy at the other's structure above its own minimum. Its phonon energy is from the cell's curvature along Q about that minimum, and its Huang–Rhys factor counts the phonons in its relaxation. A barrier on the curves is the least classical energy at which the two states meet, with the carrier at its band's edge. Tunnelling or a crossing off the line can make a real activation energy far lower, and a repulsive centre's field adds to it. Marcus's is (released − λ)²/4λ, for the mean relaxation energy λ, where the two are within twofold. A capture is inverted if it releases more than the final charge's relaxation energy. Light's energies are vertical ones, between the level and that band's edge. They're given where they lie in the gap and both charges keep the carrier on the defect, and don't show that it glows. A width is at half height, for a Gaussian. It takes one vibration along the line for all those in the cell, and so is narrower than they would give wherever soft and stiff ones both take part. A cross-section is for direct capture by many phonons alone, into one final structure, and is the coefficient over √(3kT/m), with the density-of-states mass. It leaves out capture through excited or hydrogen-like states, other vibrations, Auger capture and light, so a real one can be far larger. The carrier is taken to be in its band, though many oxides trap holes by themselves. A host's atom between the sites, with an empty site beside it, has sometimes just swung aside by about 1 Å, with its bonds whole. A small v is a vacancy.", "notes_with_values_in_HSE06_unless_they_name_another_method": ["In this host HSE06 traps a hole with no defect, about 0.35 eV from its band's edge. So a defect binds one only by as much as its level is deeper than that.", "Some of these results are doubtful; see the notes after them."], "band_gap_eV": {"HSE06": 5.62, "DD-r²SCAN": 6.33, "HISS": 6.49, "r²SCAN": 4.47}, "level_above_valence_band_eV": {"HSE06": 4.23, "DD-r²SCAN": 4.47, "HISS": 4.89, "r²SCAN": 3.27}, "distance_between_the_minima_u½Å": {"HSE06": 3.47, "DD-r²SCAN": 3.46, "HISS": 3.46, "r²SCAN": 3.53}, "longest_move_of_an_atom_Å": {"HSE06": 0.41, "DD-r²SCAN": 0.41, "HISS": 0.42, "r²SCAN": 0.42}, "part_of_each_relaxation_energy_from_ions_beyond_the_cell_eV": 0.29, "states": [{"charge": -1, "net_spin_μB": 0, "structure_in_HSE06": "One O lies between the sites, with 1 N at 1.45 Å, 3 Zr at 2.20 to 2.78 Å, 1 Hf at 2.38 Å and 7 O at 2.49 to 2.66 Å. One N lies 0.31 Å from a 3-fold site of O, with 1 O at 1.45 Å, 2 Zr at 2.08 to 2.18 Å and 1 Hf at 2.16 Å. Those two atoms are 1.45 Å apart. Only an atom's twelve nearest neighbours are counted, and others may be as near as the last.", "relaxation_energy_eV": {"HSE06": 2.99, "DD-r²SCAN": 3.06, "HISS": 3.35, "r²SCAN": 2.62}, "phonon_energy_meV": {"HSE06": 61, "DD-r²SCAN": 62, "HISS": 67, "r²SCAN": 56}, "Huang_Rhys_factor": {"HSE06": 48.0, "DD-r²SCAN": 48.0, "HISS": 50.0, "r²SCAN": 45.0}}, {"charge": -2, "net_spin_μB": 1, "structure_in_HSE06": "One O lies between the sites, with 1 N at 2.04 Å, 3 Zr at 2.12 to 2.74 Å, 1 Hf at 2.15 Å and 6 O at 2.41 to 2.69 Å. One N lies 0.72 Å from a 3-fold site of O, with 4 O at 2.04 to 2.55 Å, 2 Zr at 2.10 to 2.26 Å and 2 Hf at 2.11 to 2.46 Å. Those two atoms are 2.04 Å apart.", "relaxation_is_a_rough_one_from_an_extended_curve_in": "HSE06, DD-r²SCAN, HISS and r²SCAN", "relaxation_energy_eV": {"HSE06": 3.18, "DD-r²SCAN": 3.14, "HISS": 3.31, "r²SCAN": 2.93}, "phonon_energy_meV": {"HSE06": 44, "DD-r²SCAN": 45, "HISS": 46, "r²SCAN": 42}, "Huang_Rhys_factor": {"HSE06": 69.0, "DD-r²SCAN": 67.0, "HISS": 69.0, "r²SCAN": 66.0}}], "electron_capture": {"reaction": "N_i(-1) + e⁻ → N_i(-2)", "centre": "repulsive", "energy_released_eV": {"HSE06": 1.39, "DD-r²SCAN": 1.86, "HISS": 1.6, "r²SCAN": 1.2}, "barrier_rests_on_an_extended_curve_in": "HSE06, DD-r²SCAN and r²SCAN", "barrier_on_the_curves_eV": {"HSE06": "0.2 to 0.3, by where the extension begins", "r²SCAN": "0.2 to 0.3, by where the extension begins"}, "Marcus's_barrier_eV": {"HSE06": 0.23, "DD-r²SCAN": 0.12, "HISS": 0.22, "r²SCAN": 0.22}, "absorbed_light_that_frees_the_carrier_eV": {"HSE06": 4.38, "DD-r²SCAN": 4.91, "HISS": 4.95, "r²SCAN": 3.82}, "direct_multiphonon_cross_section_at_300_K_cm²": {"DD-r²SCAN": 9.3e-20, "HISS": 5.6e-22}, "its_range_among_the_hybrids_in_decades": 2.2, "in_HSE06": {"coupling_eV_per_u½Å": 0.015, "coupling_taken_at": "N_i(-2)", "Sommerfeld_factor_at_300_K": 0.015}}, "hole_capture": {"reaction": "N_i(-2) + h⁺ → N_i(-1)", "centre": "attractive", "energy_released_eV": {"HSE06": 4.23, "DD-r²SCAN": 4.47, "HISS": 4.89, "r²SCAN": 3.27}, "barrier_on_the_curves_eV": {"r²SCAN": 0.09}, "Marcus's_barrier_eV": {"HSE06": 0.11, "DD-r²SCAN": 0.15, "HISS": 0.18, "r²SCAN": 0.02}, "emitted_light_eV": {"HSE06": 1.23, "DD-r²SCAN": 1.42, "HISS": 1.54, "r²SCAN": 0.64}, "its_width_at_0_K_eV": {"HSE06": 0.7, "DD-r²SCAN": 0.71, "HISS": 0.75}, "doubts_on_the_cross_section": "The coupling along the line is very weak, as it is where symmetry forbids it, so other vibrations, or a band just past the edge, may carry the capture. In r²SCAN the curves cross close to the minimum at which the coupling was taken, where a coupling that is linear in the move vanishes, so the cross-section may be off tenfold or more, mostly by being too small. An attractive centre often captures much faster through its hydrogen-like states.", "direct_multiphonon_cross_section_at_300_K_cm²": {"HSE06": 1e-20, "DD-r²SCAN": 1.7e-21, "HISS": 1.2e-21, "r²SCAN": 3.3e-19}, "its_range_among_the_hybrids_in_decades": 0.9, "in_HSE06": {"coupling_eV_per_u½Å": 0.0005, "coupling_taken_at": "N_i(-2)", "Sommerfeld_factor_at_300_K": 18.0, "coefficient_at_300_K_cm³_per_s": 7.5e-14, "cross_section_cm²": {"150 K": 5.7e-21, "450 K": 2.4e-20}, "its_activation_energy_near_300_K_eV": 0.05}}, "agreement_between_methods": {"the_level_lies": {"in the gap's upper half": "HSE06, DD-r²SCAN, HISS and r²SCAN"}, "the_lower_barrier_on_the_curves_is": {"the electron's": "DD-r²SCAN", "neither, within 0.05 eV or both too high": "HISS"}, "the_electron's_capture_is": {"not inverted": "HSE06, DD-r²SCAN, HISS and r²SCAN"}, "the_hole's_capture_is": {"inverted": "HSE06, DD-r²SCAN, HISS and r²SCAN"}, "range_of_λ_among_the_hybrids_as_percent_of_its_mean": 8}, "atoms_in_HSE06": {"orbital_that_takes_the_carrier": "By Löwdin's projections at x = 0.5 and one k-point, which can make like atoms differ, it has 42% on N1 (mostly p), 25% on O1 (mostly p), 6% on Hf2 (mostly d) and 6% on Hf3 (mostly d), and 1% on the half of the atoms that is furthest from the defect.", "bonds_and_near_distances_that_change_most_Å_from_-1_to_-2": ["O1–N1 1.448 → 2.040", "Hf3–N1 2.961 → 2.461", "O1–Hf2 2.384 → 2.148", "Hf1–O1 2.856 → 3.041", "Zr1–O10 2.437 → 2.612", "O11–Zr2 2.347 → 2.490"], "columns": "atom | place at x = 0, in Å from the defect's middle | move to x = 1, in Å | moments at x = 0 and 1, in μB | Bader charges likewise", "nearest_atoms": ["O1 | -0.30 0.34 0.56 | 0.02 0.04 0.23 | 0.00 0.20 | -0.94 -1.21", "N1 | 0.30 -0.34 -0.56 | 0.17 -0.25 -0.28 | 0.00 0.55 | -0.96 -1.32", "Zr1 | -0.69 -1.82 0.52 | 0.02 0.11 0.01 | 0.00 0.01 | 2.67 2.67", "Hf1 | -0.34 0.83 -2.25 | 0.03 -0.04 0.03 | 0.00 0.02 | 2.73 2.73", "Zr2 | 1.88 0.78 0.43 | -0.09 -0.07 0.02 | 0.00 0.02 | 2.69 2.68", "Hf2 | -0.31 0.78 2.91 | -0.01 0.01 -0.01 | 0.00 0.03 | 2.79 2.77", "O2 | -1.96 1.82 1.69 | -0.05 0.05 0.01 | 0.00 0.01 | -1.38 -1.37", "O3 | 0.78 2.28 1.73 | 0.01 0.04 0.00 | 0.00 0.00 | -1.38 -1.38", "O4 | -1.23 -1.00 2.46 | 0.00 -0.02 0.06 | 0.00 0.00 | -1.37 -1.36", "O5 | 1.47 -0.20 2.30 | 0.05 0.03 0.10 | 0.00 0.00 | -1.37 -1.37", "O6 | -1.75 1.79 -0.94 | 0.01 -0.02 0.01 | 0.00 0.00 | -1.38 -1.39", "O7 | 0.88 2.16 -0.89 | 0.00 -0.04 0.00 | 0.00 0.00 | -1.39 -1.40", "O8 | 1.39 -0.23 -2.94 | 0.01 -0.02 -0.14 | 0.00 0.04 | -1.37 -1.35", "O9 | 2.88 -0.88 -0.33 | 0.04 0.01 0.07 | 0.00 0.00 | -1.37 -1.37", "O10 | 0.96 -2.95 -0.88 | 0.07 -0.13 -0.03 | 0.00 0.02 | -1.37 -1.35", "Hf3 | 2.30 -1.88 -2.11 | -0.05 0.07 0.07 | 0.00 0.06 | 2.78 2.77", "O11 | 3.54 1.80 -0.88 | 0.02 0.01 -0.03 | 0.00 0.00 | -1.39 -1.38"]}, "curves_in_HSE06": {"columns": "x | Q in u½Å | the cell's energy in eV above its own minimum, of N_i(-1) | of N_i(-2). Brackets mark a point that the curve leaves out, as one charge's electrons are changing their state there or before it, and a dash one that wasn't obtained.", "points": ["-0.55 | -1.90 | 2.664 | (4.180)", "-0.43 | -1.50 | 1.451 | (2.973)", "-0.31 | -1.06 | 0.637 | (2.164)", "-0.19 | -0.66 | 0.221 | (1.752)", "0.00 | 0.00 | 0.000 | (1.534)", "0.25 | 0.87 | 0.265 | (1.594)", "0.50 | 1.73 | 0.895 | 0.752", "0.75 | 2.60 | 1.737 | 0.182", "1.00 | 3.47 | 2.706 | 0.000", "1.22 | 4.22 | 3.604 | 0.127", "1.47 | 5.12 | 4.664 | 0.585", "1.75 | 6.06 | (5.657) | 1.358", "2.06 | 7.16 | – | 2.742"]}, "host_crystal": {"primitive_cell_Å": ["0.0000 5.0511 0.0000", "-0.0077 0.0000 5.0781", "5.2654 0.0000 -0.0080"], "supercell_matrix": [[-2, 1, -1], [1, -2, -1], [-1, -2, 1]], "nearest_image_Å": 12.5, "means_over_directions_in_r²SCAN": {"optical_permittivity": 4.88, "static_permittivity": 23.6, "mean_longitudinal_optical_phonon_meV": 83}, "masses_of_one_band_and_valley_in_HSE06": {"electron": {"density_of_states": 1.8, "harmonic_mean": 1.8}, "hole": {"density_of_states": 2.5, "harmonic_mean": 1.7}}}, "notes_on_the_results": {"notes_with_values_in_HSE06_unless_they_name_another_method": ["N_i(-2) is never the lowest charge (a negative U), by at least 0.73 eV: -1 and -3 are equal at 3.49 eV from the valence band's edge.", "In HSE06 the carrier changes its orbital on the defect between the minima. The curves keep to one orbital, so barriers beyond that change are less sure."]}, "run_times": ["HSE06 relaxation and search for lower electronic states in our DFT code, 3 runs (145 atoms): 28 to 33 s each on one H100.", "HSE06 in our DFT code: both charges' relaxations, the points of both curves, and the searches for lower electronic states (145 atoms): 305 s on one H100.", "HSE06 relaxation of the perfect supercell, and band edges in the primitive cell, in our DFT code (144 atoms): 24 s on one H200.", "HSE06 electron–phonon couplings with the band edges in our DFT code (145 atoms): 102 s on one H100.", "DD-r²SCAN in our DFT code: both charges' relaxations, the points of both curves, and the searches for lower electronic states (145 atoms): 330 s on one H100.", "DD-r²SCAN relaxation of the perfect supercell, and band edges in the primitive cell, in our DFT code (144 atoms): 24 s on one H200.", "HISS in our DFT code: both charges' relaxations, the points of both curves, and the searches for lower electronic states (145 atoms): 385 s on one H100.", "HISS relaxation of the perfect supercell, and band edges in the primitive cell, in our DFT code (144 atoms): 34 s on one H200.", "r²SCAN in our DFT code: both charges' relaxations, the points of both curves, and the searches for lower electronic states (145 atoms): 1,215 s on 32 vCPUs (AMD EPYC 9755).", "r²SCAN relaxation of the perfect supercell, and band edges in the primitive cell, in our DFT code (144 atoms): 17 s on 32 vCPUs (AMD EPYC)."]}